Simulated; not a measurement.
{"series": "Capture at the levels of v_O in rutile SnO₂", "what_changes": "the charge", "about": "These values are gathered from the members' own records, and the series may have further members that aren't given here. A pair of members is compared in the methods that have both. The methods disagree on it if two put it in opposite orders, each by more than any stated margin, and it's otherwise too close to tell if one is within that margin. Signs are counted likewise. A percentage is null where the mean size is within the margin. Agreement between methods doesn't show that they're right.", "quantities": [{"quantity": "the level above the valence band, in eV", "methods_and_checks": ["DFT, in supercells of 120 to 224 sites, with the screened hybrid HSE06, r²SCAN with 1/ε∞ of exact exchange (DD-r²SCAN), the middle-range hybrid HISS and plain r²SCAN. Each has its own band edges and its own curves, along the line between the two charges' minima. A small v is a vacancy. HSE06's levels passed their lab check, missing 55 measured ones, mostly in Si, Ge and GaN, by 0.13 eV on average (10% of the gap), while HISS's and r²SCAN's failed it. HSE06's differences within a host missed by 0.14 eV, nearly their own mean size, its only three in oxides were about 0.4 eV too shallow, and no gate oxide or silicon nitride was checked."], "members": [{"member": "(+2/+1)", "HSE06": 2.42, "DD-r²SCAN": 3.0, "HISS": 3.23, "r²SCAN": 1.41}, {"member": "(+1/0)", "HSE06": 2.48, "DD-r²SCAN": 3.13, "HISS": 3.26, "r²SCAN": 1.53}], "agreement": {"margin": 0.03, "all methods": {"on_each_member's_sign": {"disagree": 0}, "on_each_pair's_order": {"agree": 0, "disagree": 0}}, "DD-r²SCAN against HSE06": {"on_each_member's_sign": {"disagree": 0}, "on_each_pair's_order": {"disagree": 0}, "mean_difference": 0.615, "mean_absolute_difference_as_percent_of_the_mean_size": 25.1, "mean_absolute_difference_in_changes_between_members_as_percent_of_their_mean_size": 116.7}, "HISS against HSE06": {"on_each_member's_sign": {"disagree": 0}, "on_each_pair's_order": {"agree": 0, "disagree": 0}, "mean_difference": 0.795, "mean_absolute_difference_as_percent_of_the_mean_size": 32.4, "mean_absolute_difference_in_changes_between_members_as_percent_of_their_mean_size": 50.0}, "r²SCAN against HSE06": {"on_each_member's_sign": {"disagree": 0}, "on_each_pair's_order": {"disagree": 0}, "mean_difference": -0.98, "mean_absolute_difference_as_percent_of_the_mean_size": 40.0, "mean_absolute_difference_in_changes_between_members_as_percent_of_their_mean_size": 100.0}}}, {"quantity": "the mean of the two charges' relaxation energies, in eV", "methods_and_checks": ["DFT, in supercells of 120 to 224 sites, with the screened hybrid HSE06, r²SCAN with 1/ε∞ of exact exchange (DD-r²SCAN), the middle-range hybrid HISS and plain r²SCAN. Each has its own band edges and its own curves, along the line between the two charges' minima. A small v is a vacancy. These missed their lab check: 20 in HSE06, mostly in GaN, were too large by 0.17 eV on average (53% of their mean), as an offset and not a factor, though changes within a host were good to 28%."], "members": [{"member": "(+2/+1)", "note": "HSE06's, DD-r²SCAN's, HISS's and r²SCAN's rest on an extended curve.", "HSE06": 0.82, "HISS": 1.03, "r²SCAN": 0.76}, {"member": "(+1/0)", "note": "HSE06's and r²SCAN's rest on an extended curve.", "HSE06": 0.82, "DD-r²SCAN": 0.9, "HISS": 0.98, "r²SCAN": 0.74}]}, {"quantity": "the classical barrier to capturing an electron, in eV, where the level is in the gap and the curves give one under 2.5", "methods_and_checks": ["DFT, in supercells of 120 to 224 sites, with the screened hybrid HSE06, r²SCAN with 1/ε∞ of exact exchange (DD-r²SCAN), the middle-range hybrid HISS and plain r²SCAN. Each has its own band edges and its own curves, along the line between the two charges' minima. A small v is a vacancy. These missed their lab check: half of 16 in HSE06 were 0.12 to 2.3 eV where the measured activation energy is under 0.09, so a high one doesn't show that the real capture is slow."], "members": [{"member": "(+2/+1)", "note": "HSE06's, DD-r²SCAN's, HISS's and r²SCAN's rest on an extended curve.", "HSE06": 0.03, "DD-r²SCAN": 0.0, "HISS": 0.0, "r²SCAN": 0.04}, {"member": "(+1/0)", "note": "HSE06's and DD-r²SCAN's rest on an extended curve.", "HSE06": 0.04, "DD-r²SCAN": 0.0, "HISS": 0.0, "r²SCAN": 0.07}], "agreement": {"margin": 0.03, "all methods": {"on_each_member's_sign": {"agree": 0, "disagree": 0}, "on_each_pair's_order": {"agree": 0, "disagree": 0}}, "DD-r²SCAN against HSE06": {"on_each_member's_sign": {"agree": 0, "disagree": 0}, "on_each_pair's_order": {"agree": 0, "disagree": 0}, "mean_difference": -0.035, "mean_absolute_difference_as_percent_of_the_mean_size": 100.0, "mean_absolute_difference_in_changes_between_members_as_percent_of_their_mean_size": null}, "HISS against HSE06": {"on_each_member's_sign": {"agree": 0, "disagree": 0}, "on_each_pair's_order": {"agree": 0, "disagree": 0}, "mean_difference": -0.035, "mean_absolute_difference_as_percent_of_the_mean_size": 100.0, "mean_absolute_difference_in_changes_between_members_as_percent_of_their_mean_size": null}, "r²SCAN against HSE06": {"on_each_member's_sign": {"disagree": 0}, "on_each_pair's_order": {"agree": 0, "disagree": 0}, "mean_difference": 0.02, "mean_absolute_difference_as_percent_of_the_mean_size": 57.1, "mean_absolute_difference_in_changes_between_members_as_percent_of_their_mean_size": null}}}, {"quantity": "the classical barrier to capturing a hole, in eV, where the level is in the gap and the curves give one under 2.5", "methods_and_checks": ["DFT, in supercells of 120 to 224 sites, with the screened hybrid HSE06, r²SCAN with 1/ε∞ of exact exchange (DD-r²SCAN), the middle-range hybrid HISS and plain r²SCAN. Each has its own band edges and its own curves, along the line between the two charges' minima. A small v is a vacancy. These missed their lab check: half of 16 in HSE06 were 0.12 to 2.3 eV where the measured activation energy is under 0.09, so a high one doesn't show that the real capture is slow."], "members": [{"member": "(+2/+1)", "r²SCAN": 0.09}, {"member": "(+1/0)"}]}]}